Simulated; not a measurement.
{"material": "amorphous Si₇₈Ge₂₂ oxide", "family": "silicate glasses and oxynitrides", "design": {"base": "Si", "second": "Ge", "second_percent": 22, "third": null, "third_percent": 0, "fourth": null, "fourth_percent": 0, "nitrogen": 0}, "nominal_atomic_percent": {"Ge": 7.33, "O": 66.67, "Si": 26.0}, "method": "One cell of this glass, which learned potentials quenched from the melt and DFT then relaxed. One cell's values scatter about the glass's. Springs kept the hot anions from pairing. So fast a quench leaves more disorder than a real glass has, and the composition may really crystallise or unmix. VASP then calculated the cells in r²SCAN+rVV10 at one k-point, without spin. A cell counts as relaxed if no force is over 0.15 eV/Å. A learned potential proposes how the ions follow a strain or a field, and directions in which it slides are pinned. That can leave one cell's modulus a fifth too high. The moduli are Voigt's averages, an upper bound. Neighbours are counted within 1.32 times the cation's usual distance to its three nearest anions, and their means are over the cations. The mean bond length averages each kind of bond's median. The formation energy is from the elements' crystals and molecules, whose runs had their own cutoff and k-meshes, with no correction. The electrons' responses are plain r²SCAN's. The spectrum is of independent electrons on a finer mesh, with the empty bands raised by HSE06's shift. Tauc's line is fitted where α is 30,000 to 100,000 per cm, and no gap is given where it ends well below the cells' lowest transitions. The index is at 633 nm, from ε∞ in a finite field, with that spectrum's dispersion.", "check_against_measurements": {"summary": "Against measurements on dense films and bulk glasses of oxides and oxynitrides, this method's mean error, and its root-mean-square error in a change, were: density 1% low and 5% (45 cases); Young's modulus 18% low and 21% (29 cases); index 1% high and 3% (34 cases); dielectric constant κ 3% low and 37% (76 cases); Tauc gap 13% low and 23% (31 cases, and 1 with no value). Over amorphous materials of all sorts, they were 1% high and 2% for 50 bond lengths, and 1% high and 13% for 53 coordination numbers. No formation energy or thermal conductivity was compared.", "properties": {"density": {"bar": "met", "least_change_taken_as_resolved": "12%"}, "Young's modulus": {"bar": "missed, with an error in a change of 21% (23% among films), against a bar of 11% and 64% for predicting no change", "least_change_taken_as_resolved": "26%"}, "refractive index": {"bar": "missed, with an error in a change of 4.1% among films, against a bar of 3.5% and 19% for predicting no change", "least_change_taken_as_resolved": "7%"}, "dielectric constant κ": {"bar": "missed, with an error in a change of 37% (45% among films), against a bar of 15% and 90% for predicting no change", "least_change_taken_as_resolved": "57%"}, "Tauc gap": {"bar": "missed, with an error in a change of 23%, against a bar of 9% and 39% for predicting no change", "least_change_taken_as_resolved": "26%"}, "mean bond length": {"bar": "missed, with an error in a change of 2.7% among films, against a bar of 2% and 22% for predicting no change", "least_change_taken_as_resolved": "4%"}, "mean coordination number": {"bar": "missed, with an error in a change of 13% (15% among films), against a bar of 10% and 69% for predicting no change", "least_change_taken_as_resolved": "17%"}}}, "atoms_in_the_cell": {"Ge": 7, "O": 66, "Si": 26}, "density_g_per_cm3": 2.55, "youngs_modulus_gpa": 67.746, "mean_coordination": 4.0, "mean_bond_length_angstrom": 1.648, "formation_energy_ev_per_atom": -2.71, "static_dielectric_constant": 4.114, "refractive_index": 1.496, "tauc_gap_ev": 5.866, "bulk_modulus_gpa": 35.425, "shear_modulus_gpa": 28.675, "electronic_dielectric_constant": 2.213, "hse06_gap_between_levels_at_gamma_ev": 6.32, "failures": [], "structure_from_the_learned_potential": {"cubic_cell_side_angstrom": 11.471, "positions_angstrom": {"Ge": [[9.209, 2.999, 10.294], [9.208, 11.303, 10.115], [6.669, 9.165, 0.779], [7.482, 2.803, 3.101], [4.043, 8.408, 2.255], [6.698, 1.792, 5.884], [3.49, 0.225, 2.01]], "O": [[0.462, 5.46, 8.514], [8.526, 5.813, 4.349], [10.743, 4.34, 6.325], [8.412, 0.094, 0.18], [8.128, 10.345, 9.115], [10.272, 8.994, 2.957], [2.768, 0.984, 7.555], [2.057, 6.523, 10.402], [1.59, 3.971, 10.405], [0.248, 2.155, 0.562], [8.49, 2.681, 0.369], [4.728, 11.027, 9.768], [1.417, 3.001, 6.503], [1.317, 11.354, 0.056], [5.661, 8.09, 1.68], [8.889, 6.835, 1.983], [10.777, 1.821, 5.505], [10.112, 6.762, 7.095], [1.28, 10.835, 9.013], [4.275, 8.012, 3.963], [5.888, 9.031, 8.5], [3.019, 5.9, 4.303], [10.599, 10.302, 10.391], [7.776, 8.259, 3.845], [7.595, 7.422, 6.225], [0.833, 10.424, 3.914], [3.445, 9.86, 7.894], [8.226, 0.967, 5.826], [5.434, 0.572, 5.827], [6.302, 1.407, 10.893], [4.642, 0.592, 3.26], [1.96, 1.019, 2.301], [1.34, 10.375, 6.478], [3.275, 9.963, 2.029], [10.532, 4.045, 10.726], [9.793, 11.197, 4.247], [0.597, 3.67, 4.048], [7.569, 4.394, 2.377], [0.612, 6.229, 3.454], [8.231, 7.683, 8.648], [3.073, 5.168, 8.494], [1.805, 8.261, 4.819], [5.792, 10.654, 0.691], [1.311, 8.886, 10.873], [4.382, 6.139, 6.389], [7.037, 8.463, 10.731], [10.99, 11.46, 1.951], [3.976, 3.406, 6.86], [6.846, 2.732, 7.324], [7.896, 3.794, 9.493], [10.132, 4.629, 2.613], [9.604, 1.449, 9.499], [9.051, 2.248, 3.64], [8.192, 9.379, 1.549], [3.346, 10.512, 4.919], [3.941, 0.908, 0.473], [5.66, 4.815, 8.31], [3.01, 7.541, 1.11], [6.444, 2.86, 4.509], [6.921, 1.559, 2.011], [5.975, 6.234, 4.414], [3.843, 8.547, 10.204], [8.071, 5.198, 7.406], [3.157, 1.67, 5.091], [0.863, 4.511, 1.402], [1.063, 6.196, 6.098]], "Si": [[4.43, 6.573, 4.788], [0.746, 10.327, 10.437], [1.786, 5.273, 9.438], [0.45, 3.679, 0.057], [4.167, 0.444, 4.799], [2.221, 10.923, 7.725], [8.516, 6.749, 7.368], [5.172, 0.272, 11.124], [7.113, 4.113, 8.12], [0.135, 3.206, 5.545], [11.321, 5.688, 7.034], [0.744, 0.788, 1.252], [2.845, 2.276, 6.552], [1.608, 6.664, 4.657], [7.351, 8.906, 9.216], [0.236, 4.751, 2.88], [4.477, 9.565, 9.094], [8.82, 8.351, 2.605], [7.412, 6.94, 4.711], [10.841, 10.493, 3.25], [2.581, 7.893, 11.038], [9.459, 1.195, 4.807], [7.518, 1.41, 0.517], [4.272, 4.902, 7.47], [8.768, 5.42, 2.787], [1.847, 9.864, 5.026]]}}, "structure_relaxed_by_dft": {"cubic_cell_side_angstrom": 11.433, "positions_angstrom": {"Ge": [[9.17, 2.997, 10.298], [9.17, 11.272, 10.055], [6.657, 9.183, 0.797], [7.45, 2.791, 3.108], [4.021, 8.404, 2.246], [6.67, 1.795, 5.899], [3.459, 0.253, 1.988]], "O": [[0.46, 5.452, 8.469], [8.512, 5.753, 4.324], [10.7, 4.32, 6.288], [8.353, 0.05, 0.156], [8.115, 10.317, 9.027], [10.256, 8.946, 2.957], [2.777, 0.986, 7.513], [2.071, 6.483, 10.364], [1.587, 3.931, 10.334], [0.215, 2.133, 0.516], [8.522, 2.628, 0.432], [4.734, 11.012, 9.723], [1.434, 3.019, 6.471], [1.313, 11.286, 0.089], [5.632, 8.078, 1.652], [8.816, 6.825, 1.967], [10.767, 1.786, 5.498], [10.084, 6.755, 7.037], [1.29, 10.833, 8.997], [4.272, 8.006, 3.957], [5.872, 8.975, 8.494], [3.011, 5.879, 4.239], [10.559, 10.275, 10.347], [7.771, 8.21, 3.887], [7.517, 7.296, 6.236], [0.828, 10.417, 3.895], [3.437, 9.819, 7.867], [8.202, 0.974, 5.839], [5.415, 0.566, 5.815], [6.291, 1.441, 10.876], [4.636, 0.594, 3.228], [1.932, 1.057, 2.294], [1.331, 10.337, 6.459], [3.232, 9.949, 2.022], [10.489, 4.066, 10.695], [9.736, 11.142, 4.246], [0.578, 3.643, 4.014], [7.515, 4.373, 2.352], [0.589, 6.205, 3.415], [8.215, 7.637, 8.636], [3.064, 5.143, 8.436], [1.794, 8.24, 4.769], [5.746, 10.654, 0.706], [1.29, 8.836, 10.813], [4.36, 6.134, 6.344], [7.095, 8.491, 10.726], [10.919, 0.005, 1.95], [4.003, 3.395, 6.811], [6.821, 2.702, 7.363], [7.803, 3.771, 9.562], [10.093, 4.611, 2.534], [9.563, 1.467, 9.46], [9.027, 2.259, 3.66], [8.143, 9.407, 1.635], [3.34, 10.478, 4.894], [3.903, 0.946, 0.449], [5.656, 4.837, 8.269], [2.978, 7.518, 1.124], [6.416, 2.872, 4.525], [6.91, 1.513, 2.042], [5.95, 6.177, 4.356], [3.835, 8.539, 10.201], [8.122, 5.124, 7.457], [3.151, 1.675, 5.046], [0.893, 4.469, 1.381], [1.071, 6.169, 6.048]], "Si": [[4.417, 6.55, 4.743], [0.742, 10.289, 10.402], [1.784, 5.247, 9.388], [0.452, 3.659, 0.034], [4.165, 0.443, 4.767], [2.221, 10.892, 7.699], [8.498, 6.693, 7.366], [5.149, 0.311, 11.082], [7.092, 4.089, 8.148], [0.139, 3.185, 5.52], [11.288, 5.672, 6.986], [0.718, 0.79, 1.249], [2.856, 2.279, 6.511], [1.599, 6.644, 4.605], [7.348, 8.878, 9.184], [0.23, 4.721, 2.842], [4.469, 9.539, 9.074], [8.788, 8.328, 2.626], [7.385, 6.866, 4.702], [10.793, 10.459, 3.243], [2.569, 7.861, 11.009], [9.43, 1.183, 4.812], [7.506, 1.385, 0.545], [4.271, 4.896, 7.424], [8.726, 5.392, 2.745], [1.839, 9.841, 4.999]]}}, "run_times": ["melt and quench on the learned potential PET-MAD-S 1.6 (with VASP's single points, to correct its pressure), 6 runs (99 to 102 atoms): 6,815 to 11,525 s each on 4 vCPUs (AMD EPYC).", "r²SCAN+rVV10 relaxation in VASP, 6 runs (99 to 102 atoms): 469 to 2,104 s each on 16 vCPUs (AMD EPYC, Intel Xeon).", "r²SCAN response to a field in VASP, 4 runs (99 to 102 atoms): 1,469 to 5,940 s each on 16 vCPUs (AMD EPYC).", "r²SCAN response to a field in VASP (again, by damped steps, as the Born charges had missed their sum rule), 3 runs (99 to 102 atoms): 2,011 to 2,404 s each on 16 vCPUs (AMD EPYC).", "r²SCAN+rVV10 force constants in VASP, 4 runs (99 to 102 atoms): 943 to 1,245 s each on 16 vCPUs (AMD EPYC, Intel Xeon).", "r²SCAN+rVV10 elastic constants in VASP, 6 runs (99 to 102 atoms): 1,297 to 2,685 s each on 16 vCPUs (AMD EPYC, Intel Xeon).", "HSE06 levels in VASP, 4 runs (99 to 102 atoms): 192 to 416 s each on 16 vCPUs (AMD EPYC).", "r²SCAN optical spectrum in VASP, 4 runs (99 to 102 atoms): 545 to 794 s each on 16 vCPUs (AMD EPYC)."]}